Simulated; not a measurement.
{"formula": "Mg3Rh2PdSn3", "space_group": "P-62m", "property": "relaxed structure and formation energy", "method": {"name": "r²SCAN", "program": "dft", "known_error": "On alloys and other crystals with few anions or none in our tests, it missed measured formation enthalpies by 0.05 eV per atom and volumes by 1.5% on average. Its competing phases and elements may have used any of our builds. Put on one zero, their energies agreed within 0.13 meV per atom in nine of ten, but about one magnetic run in fifty ended in another state."}, "notes": ["A learned potential took the relaxation's first steps, and DFT finished it. No distortion of lower symmetry was looked for, except any that an order of spins or orbitals brings, so the crystal may be unstable against one.", "The values with spin–orbit coupling rest on a further run, with no atom moved. All the others leave it out.", "The hull is built from a list of measured and predicted phases of these elements, in the same method. Most of those were relaxed by a learned potential and then loosely by DFT, which in a few left the potential's cell as it was.", "In our tests the cohesive energies of 22 transition metals missed by 0.4 eV per atom on average, and a compound carries its elements' errors in proportion.", "The states at the Fermi level are averaged over about 0.1 eV.", "Our list of phases has no other structure of this formula, so none was compared.", "r²SCAN puts grey tin, the reference for Sn, about 0.1 eV per atom too far below white tin, the metal (against the real difference in Mehl et al., arXiv:2010.07168). So a metal's formation energy can be about 0.1 eV too high for each Sn atom, as our fit to measured intermetallics also finds, with a wide scatter. That changes its energy above the hull only where elemental Sn is a competing phase."], "values": {"formation_energy_eV_per_atom": -0.46, "energy_above_hull_meV_per_atom": 67, "cohesive_energy_eV_per_atom": 3.78, "band_gap_eV": 0.0, "states_at_fermi_level_per_eV_per_atom": 0.21, "unenhanced_sommerfeld_coefficient_mJ_per_K2_per_mol_of_atoms": 0.49, "density_g_per_cm3": 7.66, "volume_Å3_per_atom": 17.86, "magnetic_order": "none", "formation_energy_with_spin_orbit_eV_per_atom": -0.457, "band_gap_with_spin_orbit_eV": 0.0, "states_at_fermi_level_with_spin_orbit_per_eV_per_atom": 0.21, "dimensions_of_bonding": 3, "is_polar": false, "nearest_neighbours_Å": {"Mg–Pd": 2.66, "Mg–Rh": 2.72, "Pd–Sn": 2.83}, "neighbours": {"Mg": "2 Pd at 2.66 Å, 2 Rh at 2.72 Å, 6 Sn (4 at 3.03 and 2 at 3.06 Å) and 2 Mg at 3.32 Å", "Rh": "3 Mg at 2.72 Å, 6 Sn at 2.87 Å and 2 Rh at 3.32 Å", "Pd": "6 Mg at 2.66 Å and 3 Sn at 2.83 Å", "Sn": "1 Pd at 2.83 Å, 4 Rh at 2.87 Å, 6 Mg (4 at 3.03 and 2 at 3.06 Å) and 2 Sn at 3.32 Å"}, "shortest_distances_of_other_pairs_Å": {"Pd–Pd": 3.32}, "lowest_mixture_of_other_formulas": [{"formula": "MgPdSn", "space_group": "F-43m", "share_of_atoms": 0.333, "formation_energy_eV_per_atom": -0.55, "structure_is_from": "OQMD"}, {"formula": "MgRhSn2", "space_group": "Cmcm", "share_of_atoms": 0.222, "formation_energy_eV_per_atom": -0.402, "structure_is_by_analogy": true}, {"formula": "MgRh2Sn", "space_group": "Fm-3m", "share_of_atoms": 0.222, "formation_energy_eV_per_atom": -0.668, "structure_is_from": "the Materials Project"}, {"formula": "Mg2RhSn", "space_group": "P6_3/mmc", "share_of_atoms": 0.222, "formation_energy_eV_per_atom": -0.479, "structure_is_from": "OQMD"}], "energy_above_that_mixture_meV_per_atom": 67}, "structure": {"cell": {"a": 7.477, "c": 3.32}, "sites": [["Mg", "3f", 0.2779, 0, 0], ["Rh", "2c", "1/3", "2/3", 0], ["Pd", "1b", 0, 0, 0.5], ["Sn", "3g", 0.6221, 0, 0.5]], "relaxed_in": "r²SCAN", "before_relaxation": {"source": "a calculated one from the Alexandria database", "space_group": "P-62m", "cell": {"a": 7.499, "c": 3.389}, "sites": [["Mg", "3f", 0.2767, 0, 0], ["Rh", "2c", "1/3", "2/3", 0], ["Pd", "1b", 0, 0, 0.5], ["Sn", "3g", 0.6193, 0, 0.5]]}}, "notes_on_the_results": {"notes": ["The formation energy is relative to hcp Mg, fcc Rh, fcc Pd (ferromagnetic in r²SCAN, unlike the real metal; the moments lower that metal by about 10 meV per Pd atom) and grey Sn.", "No lower state came from starting with parallel spins."]}, "run_times": {"relaxation_and_ground_state": ["The learned potential PET-MAD, first guess at the structure, which DFT may not use (9 atoms): 9 s on 4 vCPUs (Intel Xeon).", "r²SCAN single point, 5 runs (9 atoms): from 11 s (275 k-points, light settings) to 24 s (735 k-points) on 4 vCPUs (AMD EPYC), summing to 80 s.", "r²SCAN relaxation (9 atoms, 300 k-points, 6 steps): 22 s on 4 vCPUs (AMD EPYC).", "r²SCAN single point with band energies (9 atoms, 324 k-points, bands at 144 k-points): 11 s on 16 vCPUs (AMD EPYC).", "r²SCAN single point with density of states (9 atoms, 144 k-points, 1,152-point k-mesh for the density of states): 21 s on 4 vCPUs (AMD EPYC).", "r²SCAN+SOC single point with density of states (9 atoms, 144 k-points, 1,152-point k-mesh for the density of states): 21 s on 16 vCPUs (AMD EPYC).", "Together these used 17 vCPU-minutes."]}}